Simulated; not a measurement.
{"formula": "Pd4CuAu", "space_group": "P4/mmm", "property": "orbital make-up of the electronic states", "method": {"name": "r²SCAN, with Löwdin's projections of the states", "program": "our DFT code", "known_error": "In our tests on 61 crystals, our DFT code and VASP agreed within 0.05 eV on a centre and 1 point on a share nine times in ten, but another choice of orbitals often changes a share by 10 to 60% of itself, and typically moves a centre by 0.1 eV, or by 0.3 for an early metal's d and 0.7 for a metal's p."}, "notes": ["Our DFT code projects the states on free atoms' orbitals, made orthogonal by Löwdin's method, and our own script averages over energy, so counts and shares are approximate.", "A shell's centre is the mean energy of the middle 80% of its filled states, over all its element's atoms, and its marks are the means around their 10% and 90% points. Its count includes its share of the bonds, so a formally empty shell has one too.", "Energies are from the Fermi level, and states are counted down to −12 eV. A shell may have gaps between its marks, so its centre is a mean and needn't be a level. Weight in a distant band can pull a mark far out, and the centre too.", "Densities of states are of both spins, and are converged to about 5%, except beside narrow peaks and in dips. Those at the Fermi level are averaged over about 0.1 eV, so beside a steep edge they take in its tail.", "The rest of the states lies in shells that aren't named, such as most elements' outer s, or in no orbital, as between the atoms. Most metals' empty p shells aren't projected on, so their neighbours' counts and shares take in part of that weight.", "These states are calculated without spin–orbit coupling, which would split Au 5d."], "structure": {"cell": {"a": 2.775, "c": 11.525}, "sites": [["Pd", "2g", 0, 0, 0.3198], ["Pd", "2h", 0.5, 0.5, 0.1486], ["Cu", "1a", 0, 0, 0], ["Au", "1d", 0.5, 0.5, 0.5]], "relaxed_in": "r²SCAN", "starting_structure": "a calculated one from the Alexandria database"}, "values": {"filled_shells": {"Pd 4d": {"electrons_per_atom": 9.4, "centre_eV": -2.32, "lower_mark_eV": -4.5, "upper_mark_eV": -0.4}, "Cu 3d": {"electrons_per_atom": 9.7, "centre_eV": -2.04, "lower_mark_eV": -3.8, "upper_mark_eV": -0.7}, "Au 5d": {"electrons_per_atom": 9.7, "centre_eV": -4.01, "lower_mark_eV": -5.7, "upper_mark_eV": -1.4}}, "states_at_the_fermi_level_per_eV_per_atom": 1.06, "mean_states_per_eV_per_atom_in_ranges_from_the_fermi_level": {"−1.5 to 0 eV": 1.95, "−0.3 to 0 eV": 1.81, "0 to 0.3 eV": 0.58, "0 to 1.5 eV": 0.33}, "shares_at_the_fermi_level_percent": {"Pd 4d": 79, "Cu 3d": 10, "Au 5d": 3, "the rest": 7}, "states_at_the_fermi_level_per_eV_per_atom_of_its_element": {"Pd 4d": 1.26, "Cu 3d": 0.65, "Au 5d": 0.22}}, "ground_state": {"method": "r²SCAN", "program": "our DFT code", "energy_above_hull_meV_per_atom": 13, "magnetic_order": "none"}, "notes_on_the_results": {"notes": ["Within 1.5 eV of the Fermi level the density of states, per eV and atom and averaged over about 0.1 eV, is highest (2.33) at the lower end of that range. Within 1.5 eV of the Fermi level it is lowest (0.25) at the upper end of that range."]}, "run_times": {"this_property": ["Our DFT code, r²SCAN single point with density of states (6 atoms, 507 k-points, 3,456-point k-mesh for the density of states): 36 s on 4 vCPUs (AMD EPYC)."]}}